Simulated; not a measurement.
{"formula": "Ba2Au2SnAs", "space_group": "P-6m2", "property": "plasma frequency and Fermi velocity", "method": {"name": "r²SCAN", "program": "The DFT code and BoltzTraP2 26.3.1", "known_error": "In our tests on 28 metals, its plasma frequencies missed the measured ones by 13% in the median and were mostly too high, most of all in the magnets Fe and FeSn, at 1.7 and 2.6 times the measured."}, "notes": ["BoltzTraP2 interpolated the bands from 640 irreducible k-points. The sums over the Fermi surface are at 300 K, without spin–orbit coupling. The plasma frequency is Drude's, unscreened. All electrons are taken to have one mean free path λ, which isn't calculated. Correlations that make electrons heavier are left out.", "These are the figures of the magnetic order that is given, and can change much with that order."], "caution": "The crystal's structure or ground state is in some doubt; see the notes after the results.", "values": {"plasma_frequency_eV": 3.11, "rms_fermi_velocity_1e5_m_per_s": 5.28, "resistivity_times_mean_free_path_1e-16_ohm_m2": 34.1, "lowest_plasma_frequency_eV": 0.47, "highest_plasma_frequency_eV": 3.79, "resistivity_times_mean_free_path_along_best_axis_1e-16_ohm_m2": 23.2, "resistivity_times_mean_free_path_along_worst_axis_1e-16_ohm_m2": 575, "spin_polarisation_of_current_percent": -14}, "structure": {"cell": {"a": 4.651, "c": 9.561}, "sites": [["Ba", "2g", 0, 0, 0.2355], ["Au", "1c", "1/3", "2/3", 0], ["Au", "1f", "2/3", "1/3", 0.5], ["Sn", "1d", "1/3", "2/3", 0.5], ["As", "1e", "2/3", "1/3", 0]], "relaxed_in": "r²SCAN", "starting_structure": "a calculated one from the Open Quantum Materials Database"}, "ground_state": {"method": "r²SCAN", "program": "dft", "energy_above_hull_meV_per_atom": 23, "magnetic_order": "ferromagnetic", "kind_of_order_is_decided_in_this_method": false}, "notes_on_the_results": {"notes": ["The plasma frequency is 3.79 eV in the ab plane and 0.47 along c, with a root mean square of 3.11.", "The resistivity times λ is 23.2 × 10⁻¹⁶ Ω m² in the ab plane and 575 along c, with a harmonic mean of 34.1.", "The mean plasma frequency is 2.04 eV for the majority spin and 2.34 eV for the minority spin, which add in squares. In these sums the two spins have 0.08 and 0.32 states per eV and atom, with root-mean-square velocities of 7.71 and 4.46 × 10⁵ m/s. With one relaxation time, the current's spin polarisation is 14%, in favour of the minority spin.", "The remaining notes are on the crystal's structure and ground state.", "The magnetic order is undecided, since no order with opposed spins was tried. DFT often gives a metal weak moments that the real one lacks, so this one's may not be real."]}, "run_times": {"this_property": ["r²SCAN single point with band energies, 7 runs (6 atoms, 726 k-points, spin-polarised): from 17 s (bands at 42 k-points) to 33 s (bands at 320 k-points) on 16 vCPUs (AMD EPYC), summing to 3.2 min.", "BoltzTraP2, band interpolation and Boltzmann transport, 4 runs (6 atoms, 8 bands): from 7 s (96 irreducible k-points) to 16 s (640 irreducible k-points) on 4 vCPUs (AMD EPYC), summing to 39 s.", "Together these used 54 vCPU-minutes."]}}